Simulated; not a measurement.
{"material": "amorphous Hf₈₂Lu₁₈ oxide", "nominal_atomic_percent": {"Hf": 28.18, "Lu": 6.19, "O": 65.64}, "how_its_cells_were_made": "The learned potential PET-MAD-S 1.6 cooled 6 melts of about 99 atoms (starting temperature 4100 to 4500 K) at 90 to 99 K/ps, with its pressure corrected to DFT's, to 45% of their starting temperature, and then to 300 K in a few ps. VASP, in r²SCAN+rVV10 without spin, then relaxed each glass's atoms and volume at 0 K. Springs kept the hot anions from pairing. So fast a quench leaves more disorder than a real glass has, and the composition may really crystallise or unmix.", "cell": "Number 3 of 6. One cell's values scatter about the glass's.", "atoms_in_the_cell": {"Hf": 28, "Lu": 6, "O": 65}, "structure": {"method": "A learned potential's quench, last relaxed in r²SCAN+rVV10 by our DFT code.", "cubic_cell_side_angstrom": 10.691, "positions_angstrom": {"Hf": [[3.04, 0.54, 3.92], [2.79, 3.79, 2.61], [4.98, 2.27, 6.73], [0.54, 7.89, 6.92], [1.69, 0.31, 7.39], [1.0, 3.24, 8.57], [5.68, 2.39, 1.59], [8.66, 5.21, 5.84], [5.78, 6.13, 7.01], [1.3, 5.52, 0.5], [1.29, 8.9, 2.19], [9.66, 9.92, 4.39], [8.76, 1.5, 6.73], [4.25, 10.15, 1.12], [6.33, 0.3, 4.4], [7.34, 8.79, 7.34], [8.64, 0.85, 1.92], [3.82, 8.37, 5.68], [7.23, 0.76, 9.58], [4.11, 5.15, 9.58], [9.72, 9.27, 9.62], [2.84, 5.25, 5.77], [5.55, 4.76, 3.95], [0.15, 6.19, 3.6], [9.31, 6.2, 9.23], [8.71, 4.3, 1.81], [6.68, 7.8, 10.47], [3.81, 1.81, 9.77]], "Lu": [[2.23, 8.58, 9.65], [0.59, 2.65, 5.16], [1.09, 1.58, 1.25], [7.01, 7.96, 3.93], [7.13, 3.82, 9.42], [4.17, 6.81, 1.82]], "O": [[10.22, 5.71, 1.64], [8.25, 5.1, 10.68], [3.33, 4.98, 1.02], [9.35, 3.37, 5.97], [5.34, 6.35, 10.69], [1.66, 6.79, 2.24], [5.57, 4.38, 8.09], [7.83, 9.86, 5.58], [5.4, 9.12, 4.45], [9.72, 2.54, 1.99], [2.04, 7.11, 5.64], [0.15, 1.72, 7.34], [10.47, 10.64, 2.52], [3.42, 10.45, 9.93], [2.7, 9.25, 4.08], [9.15, 8.01, 7.94], [4.84, 0.47, 2.82], [0.01, 9.54, 6.04], [0.1, 4.7, 9.6], [3.75, 5.95, 7.61], [0.61, 9.77, 8.58], [5.21, 3.46, 10.52], [7.09, 1.55, 2.99], [5.34, 8.38, 7.05], [2.63, 6.51, 9.98], [8.23, 2.28, 8.52], [6.85, 6.97, 8.59], [4.67, 6.54, 5.33], [7.58, 2.26, 0.46], [3.06, 8.49, 1.05], [2.54, 9.05, 7.23], [3.44, 2.08, 1.08], [7.94, 9.83, 3.11], [6.83, 1.67, 5.97], [0.44, 7.21, 8.91], [8.8, 10.66, 0.1], [5.67, 8.7, 1.29], [10.27, 6.47, 5.74], [0.52, 8.96, 0.35], [6.79, 4.07, 2.39], [1.33, 4.58, 4.17], [8.7, 7.72, 10.56], [4.61, 3.08, 3.19], [1.81, 0.84, 5.5], [7.46, 7.15, 5.91], [8.46, 5.08, 7.87], [6.02, 6.46, 2.94], [10.5, 8.2, 3.52], [2.82, 3.65, 9.29], [4.54, 0.8, 5.38], [2.35, 10.65, 1.99], [6.69, 4.74, 5.6], [1.84, 2.12, 3.35], [1.41, 1.61, 9.74], [3.23, 1.61, 7.7], [6.67, 9.44, 9.31], [3.61, 5.4, 3.57], [1.24, 3.71, 1.26], [9.64, 1.15, 4.83], [4.25, 3.79, 5.65], [8.48, 10.52, 8.07], [5.61, 0.74, 0.26], [1.55, 4.01, 6.77], [5.63, 1.66, 8.58], [8.98, 5.25, 3.73]]}}, "density": {"method": "The volume that VASP's r²SCAN+rVV10 gave after the learned potential's quench.", "known_error": "It was 4% from the measured density (root mean square) in 45 oxide glasses and dense films.", "g_per_cm3": 9.63}, "thermal_conductivity": {"method": "Calculated by the harmonic theory of Allen and Feldman, in r²SCAN+rVV10 without spin, by our plane-wave PAW DFT code. That relaxed the cell's atoms again at its volume, to 0.003 eV/Å, and found its force constants by perturbation theory, at 500 eV and Γ. They were interpolated to 4×4×4 wavevectors, with the long-ranged forces of the Born charges. A mode's diffusivity sums its couplings to the others by the heat flux, and we gave that sum's delta function a Gaussian's standard deviation of 1.1 meV, which is four spacings of the lower half of the modes. The modes have Bose–Einstein statistics, and the structure is frozen at every temperature. Anharmonicity, the long free paths of sound waves, any electrons' heat and a film's interfaces are left out.", "known_error": "It usually reads low, and it failed its check on films. For about 55 bulk oxide glasses at room temperature, it gave a median 0.8 of the measured value, and 0.65 to 1.1 for eight in ten. About a quarter of those were measured as diffusivities, which we multiplied by our own heat capacities. For 19 oxide and nitride films the median was 0.8 too, but that range was 0.5 to 1.6, and it predicted the changes between one laboratory's films no better than assuming none. In–Zn and In–Ga–Zn oxides read 0.45 to 0.75, and no oxide of Hf or Zr could be checked. Other temperatures are nearly unchecked, and the cold values can be much lower still, as Si₃N₄'s was at 100 K.", "cautions": ["Some of these results are doubtful; see the notes after them."], "at_300_k_w_per_m_k": 0.864, "along_x_y_and_z_at_300_k_w_per_m_k": [0.883, 0.865, 0.845], "by_temperature_w_per_m_k": {"100 K": 0.43, "150 K": 0.589, "200 K": 0.711, "250 K": 0.8, "300 K": 0.864, "400 K": 0.944, "500 K": 0.988, "600 K": 1.01}, "notes_on_the_results": {"cautions": ["In this cell, some interpolated modes away from Γ are imaginary, and are left out."]}}, "dielectric_response": {"method": "Perturbation theory in r²SCAN+rVV10 by our DFT code, on a shifted 2×2×2 mesh, with the ions' part from the harmonic modes at Γ. One soft mode can dominate that part in a cell.", "known_error": "These weren't themselves checked against measurements. In 356 oxide cells both constants were a median 2% above those of a method in VASP, whose static constant erred by about 25% against measured oxides. That one was 1.6 to 1.8 times too high for five of nine films with much La or Zr, and only 0.4 to 0.6 of the four highest measured constants, those of Nb₂O₅, SrTa₂O₆, LaLuO₃ and a bismuth borate.", "electronic_dielectric_constant": 4.36, "static_dielectric_constant": 20.4, "mean_born_charges_e": {"Hf": 4.94, "Lu": 3.75, "O": -2.47}}, "run_times": ["r²SCAN+rVV10 relaxation, perturbation theory with a field and Allen–Feldman sums in our DFT code (99 atoms): 672 s on 16 vCPUs (AMD EPYC)."]}